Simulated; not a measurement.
{"formula": "CaPaMo2O8", "space_group": "I-4", "property": "electric field gradients and quadrupole couplings", "method": {"name": "r²SCAN+U (U = 2.7 eV on Mo)", "program": "dft", "known_error": "In our tests on 74 crystals, none a known magnet or with a U, 83 quadrupole couplings lay typically 10% from the measured ones, but small ones can be far off, and in four salts with nearly degenerate d orbitals Fe's Mössbauer splittings were mostly 1.6 to 3 times too large."}, "notes": ["The gradients are for atoms at rest. Vzz is the tensor's principal value of largest size. A coupling is the size of eQVzz/h, for the isotope's tabulated quadrupole moment Q (Stone, IAEA, INDC(NDS)-0833, 2021). A site's number counts its element's sites in the structure's order.", "Spin–orbit coupling is left out, which can move the gradients at and beside Pa. In our tests it moved some heavy elements' by next to nothing, and Bi's in Bi₂Se₃ by over half.", "The gradients are those of the magnetic state, whose order, uneven filling of the orbitals or slight distortion can give a site a gradient or an asymmetry that the structure's symmetry forbids. Where it makes a site's atoms differ, the largest is given. An NQR line leaves out the hyperfine field of that order, which would split it.", "The remaining notes are on the crystal's structure and ground state.", "Few compounds of Pa have been made, so a missing competing phase is likelier than usual.", "The gap in r²SCAN+U may be too narrow, but a U on Mo or W can also open a gap in a crystal that is really a metal.", "r²SCAN+U can choose the wrong magnetic order, or give one to a crystal that really has none."], "caution": "Some of these results are doubtful; see the notes after them.", "structure": {"cell": {"a": 5.202, "c": 10.913}, "sites": [["Ca", "2a", 0, 0, 0], ["Pa", "2c", 0, 0.5, 0.25], ["Mo", "2b", 0, 0, 0.5], ["Mo", "2d", 0, 0.5, 0.75], ["O", "8g", 0.1857, 0.2401, 0.4098], ["O", "8g", 0.2008, 0.7584, 0.8364]], "relaxed_in": "r²SCAN+U (U = 2.7 eV on Mo)", "starting_structure": "a calculated one from the Alexandria database"}, "values": {"sites": {"Ca": {"Vzz_1e21_V_per_m2": 0.125, "asymmetry": 0.0, "isotope": "43Ca", "quadrupole_coupling_size_MHz": 0.123, "highest_NQR_line_MHz": 0.026}, "Pa": {"Vzz_1e21_V_per_m2": null}, "Mo1": {"Vzz_1e21_V_per_m2": -9.64, "asymmetry": 0.0, "isotope": "95Mo", "quadrupole_coupling_size_MHz": 5.13, "highest_NQR_line_MHz": 1.54}, "Mo2": {"Vzz_1e21_V_per_m2": 12.9, "asymmetry": 0.0, "isotope": "95Mo", "quadrupole_coupling_size_MHz": 6.85, "highest_NQR_line_MHz": 2.06}, "O1": {"Vzz_1e21_V_per_m2": -4.55, "asymmetry": 0.85, "Vzz_axis": "at 82° to its shortest bond (to Mo)", "isotope": "17O", "quadrupole_coupling_size_MHz": 2.82, "highest_NQR_line_MHz": 0.764}, "O2": {"Vzz_1e21_V_per_m2": 4.73, "asymmetry": 0.06, "Vzz_axis": "towards a neighbouring Mo", "isotope": "17O", "quadrupole_coupling_size_MHz": 2.93, "highest_NQR_line_MHz": 0.877}}}, "ground_state": {"method": "r²SCAN+U", "program": "dft", "energy_above_hull_meV_per_atom": 134, "magnetic_order": "ferromagnetic"}, "notes_on_the_results": {"notes": ["In 10²¹ V/m², Vzz comes out as +22.0 (asymmetry 0.00) at Pa. That isn't given as a value, since the f shell may be partly filled, and this calculation can't be relied on for which of its orbitals are filled.", "By Löwdin's projections, O1's p orbital along the axis of Vzz holds 1.70 electrons, and the two across it 1.58 each on average; O2's p orbital along the axis of Vzz holds 1.53 electrons, and the two across it 1.68 each on average. These counts move charge from anions to cations, so they compare only between sites with like neighbours, and to about 0.03 electron. In our tests an imbalance of under 0.2 electron followed the gradient poorly.", "Where the asymmetry is near 1, Vzz's sign and axis say little.", "The remaining notes are on the crystal's structure and ground state.", "The electrons with a U may settle in several states, and this is the lowest that a search found in this cell."]}, "run_times": {"this_property": ["r²SCAN+U single point with electric field gradients (12 atoms, 256 k-points, spin-polarised): 88 s on 4 vCPUs (Intel Xeon).", "r²SCAN+U single point (12 atoms, 256 k-points, spin-polarised): 77 s on 4 vCPUs (Intel Xeon).", "Together these used 11 vCPU-minutes."]}}